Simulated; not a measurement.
{"material": "amorphous Zn₃₆Ga₃₃W₁₇In₁₄ oxide", "nominal_atomic_percent": {"Ga": 12.82, "In": 5.44, "O": 61.17, "W": 6.6, "Zn": 13.98}, "how_its_cells_were_made": "The learned potential PET-MAD-S 1.6 cooled 6 melts of about 100 atoms (starting temperature 2800 to 3600 K) at 62 to 79 K/ps, with its pressure corrected to DFT's, to 45% of their starting temperature, and then to 300 K in a few ps. VASP, in r²SCAN+rVV10 without spin, then relaxed each glass's atoms and volume at 0 K. Springs kept the hot anions from pairing. So fast a quench leaves more disorder than a real glass has, and the composition may really crystallise or unmix.", "cell": "Number 4 of 6. One cell's values scatter about the glass's.", "atoms_in_the_cell": {"Ga": 13, "In": 5, "O": 62, "W": 7, "Zn": 14}, "structure": {"method": "A learned potential's quench, last relaxed in r²SCAN+rVV10 by our DFT code.", "cubic_cell_side_angstrom": 11.024, "positions_angstrom": {"Ga": [[10.26, 9.54, 8.86], [3.53, 9.31, 5.62], [6.99, 4.4, 3.22], [8.41, 9.39, 6.02], [0.4, 5.73, 7.04], [4.63, 9.98, 8.54], [9.11, 4.89, 1.01], [2.07, 8.35, 3.12], [9.64, 6.65, 9.39], [2.07, 8.15, 8.15], [5.63, 10.82, 0.23], [5.11, 2.29, 9.19], [7.67, 4.72, 8.96]], "In": [[2.48, 3.27, 7.29], [2.49, 9.63, 0.48], [10.31, 10.15, 3.09], [5.19, 3.93, 5.84], [0.76, 5.08, 2.35]], "O": [[4.24, 7.55, 5.47], [1.51, 7.04, 6.45], [0.48, 2.49, 10.31], [7.27, 7.43, 10.99], [4.2, 6.05, 0.07], [3.2, 4.5, 5.78], [9.85, 6.41, 6.36], [3.28, 6.67, 8.45], [7.96, 1.84, 8.4], [0.28, 6.14, 8.87], [1.63, 1.81, 5.86], [6.27, 9.6, 1.55], [9.7, 2.07, 5.47], [0.38, 1.08, 3.43], [5.27, 0.61, 8.11], [1.26, 10.7, 10.16], [3.46, 9.22, 2.27], [8.57, 1.97, 0.22], [8.82, 0.44, 2.72], [7.48, 10.87, 5.57], [10.27, 3.67, 1.7], [0.75, 9.09, 1.95], [9.22, 4.91, 10.13], [3.47, 1.91, 3.39], [0.59, 3.94, 4.21], [1.41, 6.23, 0.54], [6.21, 4.03, 9.69], [5.47, 4.98, 4.0], [2.3, 4.49, 9.57], [6.19, 5.7, 6.67], [7.28, 10.29, 10.19], [9.79, 0.13, 9.6], [0.5, 3.95, 7.35], [4.5, 3.18, 7.72], [4.98, 3.44, 1.46], [3.63, 2.18, 10.48], [2.14, 8.08, 10.07], [5.03, 0.81, 1.69], [2.34, 0.93, 1.05], [6.23, 1.47, 10.51], [9.03, 8.83, 1.85], [7.56, 7.69, 5.72], [10.05, 6.27, 1.77], [3.23, 9.44, 7.44], [9.95, 8.25, 10.19], [8.35, 4.33, 7.28], [7.34, 4.93, 1.47], [4.22, 10.11, 10.34], [9.93, 9.3, 4.95], [5.7, 8.54, 8.21], [6.78, 7.26, 2.92], [7.51, 2.66, 2.94], [0.55, 9.11, 7.75], [2.24, 1.48, 8.41], [8.04, 6.56, 8.43], [1.88, 6.57, 3.4], [2.25, 3.69, 1.68], [1.92, 9.25, 4.72], [8.73, 9.27, 7.83], [8.1, 5.11, 4.65], [4.63, 10.59, 5.0], [6.52, 2.34, 5.61]], "W": [[0.33, 2.26, 4.77], [7.38, 8.23, 1.56], [3.45, 2.39, 1.71], [2.66, 6.12, 10.22], [8.07, 5.99, 6.21], [8.19, 0.89, 9.88], [1.86, 1.39, 10.14]], "Zn": [[7.74, 1.14, 4.19], [10.79, 7.77, 0.87], [5.71, 4.89, 0.34], [7.37, 8.48, 9.09], [6.52, 2.19, 1.36], [5.67, 6.89, 4.42], [9.47, 2.05, 2.06], [5.78, 0.59, 6.24], [0.22, 4.14, 9.36], [2.73, 6.17, 5.09], [0.42, 8.62, 5.85], [4.33, 10.82, 3.16], [4.91, 7.01, 7.39], [8.19, 2.51, 6.59]]}}, "density": {"method": "The volume that VASP's r²SCAN+rVV10 gave after the learned potential's quench.", "known_error": "It was 4% from the measured density (root mean square) in 45 oxide glasses and dense films.", "g_per_cm3": 5.79}, "thermal_conductivity": {"method": "Calculated by the harmonic theory of Allen and Feldman, in r²SCAN+rVV10 without spin, by our plane-wave PAW DFT code. That relaxed the cell's atoms again at its volume, to 0.003 eV/Å, and found its force constants by perturbation theory, at 500 eV and Γ. They were interpolated to 4×4×4 wavevectors, with the long-ranged forces of the Born charges. A mode's diffusivity sums its couplings to the others by the heat flux, and we gave that sum's delta function a Gaussian's standard deviation of 0.96 meV, which is four spacings of the lower half of the modes. The modes have Bose–Einstein statistics, and the structure is frozen at every temperature. Anharmonicity, the long free paths of sound waves, any electrons' heat and a film's interfaces are left out.", "known_error": "It usually reads low, and it failed its check on films. For about 55 bulk oxide glasses at room temperature, it gave a median 0.8 of the measured value, and 0.65 to 1.1 for eight in ten. About a quarter of those were measured as diffusivities, which we multiplied by our own heat capacities. For 19 oxide and nitride films the median was 0.8 too, but that range was 0.5 to 1.6, and it predicted the changes between one laboratory's films no better than assuming none. In–Zn and In–Ga–Zn oxides read 0.45 to 0.75, and no oxide of Hf or Zr could be checked. Other temperatures are nearly unchecked, and the cold values can be much lower still, as Si₃N₄'s was at 100 K.", "at_300_k_w_per_m_k": 0.621, "along_x_y_and_z_at_300_k_w_per_m_k": [0.597, 0.608, 0.657], "by_temperature_w_per_m_k": {"100 K": 0.384, "150 K": 0.483, "200 K": 0.546, "250 K": 0.589, "300 K": 0.621, "400 K": 0.66, "500 K": 0.682, "600 K": 0.696}}, "dielectric_response": {"method": "Perturbation theory in r²SCAN+rVV10 by our DFT code, on a shifted 2×2×2 mesh, with the ions' part from the harmonic modes at Γ. One soft mode can dominate that part in a cell.", "known_error": "These weren't themselves checked against measurements. In 356 oxide cells both constants were a median 2% above those of a method in VASP, whose static constant erred by about 25% against measured oxides. That one was 1.6 to 1.8 times too high for five of nine films with much La or Zr, and only 0.4 to 0.6 of the four highest measured constants, those of Nb₂O₅, SrTa₂O₆, LaLuO₃ and a bismuth borate.", "electronic_dielectric_constant": 3.71, "static_dielectric_constant": 12.1, "mean_born_charges_e": {"Ga": 2.89, "In": 3.47, "O": -1.94, "W": 4.89, "Zn": 2.21}}, "run_times": ["r²SCAN+rVV10 relaxation, perturbation theory with a field and Allen–Feldman sums in our DFT code (101 atoms): 657 s on 16 vCPUs (AMD EPYC)."]}